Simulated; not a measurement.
{"material": "amorphous P₀.₆Sc₀.₄O₂.₁ on GaN", "family": "amorphous insulators on GaN and silicon carbide", "design": {"channel": "GaN", "host": "P", "guest": "Sc", "share": 0.4, "nitrogen": 0}, "what": "one periodic stack of amorphous P₀.₆Sc₀.₄O₂.₁ and GaN(0001), with two interfaces", "formula": "Ga120Sc15H18N120O89P23", "method": "Quenched from the melt with the learned potential PET-MAD, and partly relaxed in r²SCAN with the channel's inner planes held. The barriers use this stack's line-up, HSE06 edges for the channel, and dielectric-dependent PBE0 edges for the vibrating glass. The channel is two mirrored halves, whose backs are capped with hydrogen and face each other across a gap.", "check_against_measurements": {"summary": "Barriers for holes were compared with 18 photoemission values from three groups, mostly of simple oxides on GaN. A change of insulator within one group's values was 0.63 eV off, against 1.03 eV for predicting no change, but among the metal oxides alone it was hardly better than predicting no change. Barriers for electrons failed the same check (1.6 eV off, no better than no change), and oxynitrides, the interface's own dipole and the other properties are unchecked.", "properties": {"barrier for holes": {"bar": "missed, with an error in a change of 0.63 eV, where 0.5 was allowed and predicting no change gives 1.03", "least_change_taken_as_resolved": "0.65 eV"}}, "failed": {"barrier for electrons": "an error in a change of 1.63 eV, against a bar of 0.50 and 1.60 for predicting no change"}}, "known_limit": "Against 12 measured cases on GaN and SiC, ten of this method's conduction edges were within about 0.8 eV, as often high as low. MgO's was about 3 eV too low, and that of an oxide of Al and Ti 1.5 eV too high. So a change in the barrier for electrons between insulators was no better than predicting none.", "caveats": ["By our own rule, a cell is partly crystallised if its cations' strongest Bragg peak is over half a perfect crystal's. Glassy ones have 0.15 to 0.4 of it, and some lie between.", "The hybrid's gaps of these glasses can miss those of real films by about 2 eV either way. Silica's is 9.9 eV against a measured 8.9 (Afanas'ev and Stesmans, 2000), and MgO's barriers on GaN are 2.3 eV for holes and 0.1 for electrons, against a measured 1.2 and 2.8 (Supardan and colleagues, 2019)."], "quench_ps": 13.8, "partly_crystallised": false, "strongest_bragg_peak_of_the_cations": 0.213, "barriers_ev": {"electrons": 3.932, "holes": 1.543}, "r2scan_gap_at_one_k_point_ev": 1.791, "largest_force_left_ev_angstrom": 0.257, "structure_from_learned_potential": {"lattice_angstrom": [[9.567, 5.524, 0.0], [-9.567, 5.524, 0.0], [0.0, 0.0, 48.331]], "sites_fractional": [["Ga", 0.0205, 0.5057, 0.5807], ["Ga", 0.1689, 0.8371, 0.5763], ["Ga", 0.0065, 0.0062, 0.5776], ["Ga", 0.1684, 0.345, 0.583], ["Ga", 0.3243, 0.6621, 0.5854], ["Ga", 0.3365, 0.1707, 0.5773], ["Ga", 0.5084, 0.5054, 0.5795], ["Ga", 0.6719, 0.8306, 0.5829], ["Ga", 0.4979, 0.9962, 0.5801], ["Ga", 0.675, 0.3468, 0.5832], ["Ga", 0.8399, 0.6712, 0.5766], ["Ga", 0.8326, 0.1657, 0.5742], ["N", 0.1744, 0.6733, 0.5654], ["N", 0.3378, 0.0041, 0.566], ["N", 0.1707, 0.1752, 0.5658], ["N", 0.3398, 0.5046, 0.5691], ["N", 0.5024, 0.83, 0.5693], ["N", 0.5075, 0.3367, 0.5673], ["N", 0.6716, 0.6699, 0.5654], ["N", 0.8352, 0.001, 0.5669], ["N", 0.6663, 0.1716, 0.5699], ["N", 0.8465, 0.502, 0.568], ["N", 0.0031, 0.8392, 0.5653], ["N", 0.9984, 0.3298, 0.5664], ["Ga", 0.1686, 0.6668, 0.5261], ["Ga", 0.334, 0.0005, 0.5259], ["Ga", 0.1672, 0.1686, 0.5263], ["Ga", 0.334, 0.5012, 0.528], ["Ga", 0.4996, 0.8308, 0.5284], ["Ga", 0.5015, 0.3346, 0.5268], ["Ga", 0.6664, 0.6674, 0.5261], ["Ga", 0.8327, 0.998, 0.5261], ["Ga", 0.6649, 0.1676, 0.5269], ["Ga", 0.8355, 0.4994, 0.5272], ["Ga", 0.0003, 0.834, 0.5254], ["Ga", 0.0018, 0.3341, 0.526], ["N", 0.0, 0.5, 0.5136], ["N", 0.1667, 0.8333, 0.5136], ["N", 0.0, 0.0, 0.5136], ["N", 0.1667, 0.3333, 0.5136], ["N", 0.3333, 0.6667, 0.5136], ["N", 0.3333, 0.1667, 0.5136], ["N", 0.5, 0.5, 0.5136], ["N", 0.6667, 0.8333, 0.5136], ["N", 0.5, 0.0, 0.5136], ["N", 0.6667, 0.3333, 0.5136], ["N", 0.8333, 0.6667, 0.5136], ["N", 0.8333, 0.1667, 0.5136], ["Ga", 0.0, 0.5, 0.4731], ["Ga", 0.1667, 0.8333, 0.4731], ["Ga", 0.0, 0.0, 0.4731], ["Ga", 0.1667, 0.3333, 0.4731], ["Ga", 0.3333, 0.6667, 0.4731], ["Ga", 0.3333, 0.1667, 0.4731], ["Ga", 0.5, 0.5, 0.4731], ["Ga", 0.6667, 0.8333, 0.4731], ["Ga", 0.5, 0.0, 0.4731], ["Ga", 0.6667, 0.3333, 0.4731], ["Ga", 0.8333, 0.6667, 0.4731], ["Ga", 0.8333, 0.1667, 0.4731], ["N", 0.1667, 0.6667, 0.4598], ["N", 0.3333, 1.0, 0.4598], ["N", 0.1667, 0.1667, 0.4598], ["N", 0.3333, 0.5, 0.4598], ["N", 0.5, 0.8333, 0.4598], ["N", 0.5, 0.3333, 0.4598], ["N", 0.6667, 0.6667, 0.4598], ["N", 0.8333, 1.0, 0.4598], ["N", 0.6667, 0.1667, 0.4598], ["N", 0.8333, 0.5, 0.4598], ["N", 0.0, 0.8333, 0.4598], ["N", 1.0, 0.3333, 0.4598], ["Ga", 0.1667, 0.6667, 0.4193], ["Ga", 0.3333, 1.0, 0.4193], ["Ga", 0.1667, 0.1667, 0.4193], ["Ga", 0.3333, 0.5, 0.4193], ["Ga", 0.5, 0.8333, 0.4193], ["Ga", 0.5, 0.3333, 0.4193], ["Ga", 0.6667, 0.6667, 0.4193], ["Ga", 0.8333, 1.0, 0.4193], ["Ga", 0.6667, 0.1667, 0.4193], ["Ga", 0.8333, 0.5, 0.4193], ["Ga", 0.0, 0.8333, 0.4193], ["Ga", 1.0, 0.3333, 0.4193], ["N", 0.0, 0.5, 0.4061], ["N", 0.1667, 0.8333, 0.4061], ["N", 0.0, 0.0, 0.4061], ["N", 0.1667, 0.3333, 0.4061], ["N", 0.3333, 0.6667, 0.4061], ["N", 0.3333, 0.1667, 0.4061], ["N", 0.5, 0.5, 0.4061], ["N", 0.6667, 0.8333, 0.4061], ["N", 0.5, 0.0, 0.4061], ["N", 0.6667, 0.3333, 0.4061], ["N", 0.8333, 0.6667, 0.4061], ["N", 0.8333, 0.1667, 0.4061], ["Ga", 0.0, 0.5, 0.3656], ["Ga", 0.1667, 0.8333, 0.3656], ["Ga", 0.0, 0.0, 0.3656], ["Ga", 0.1667, 0.3333, 0.3656], ["Ga", 0.3333, 0.6667, 0.3656], ["Ga", 0.3333, 0.1667, 0.3656], ["Ga", 0.5, 0.5, 0.3656], ["Ga", 0.6667, 0.8333, 0.3656], ["Ga", 0.5, 0.0, 0.3656], ["Ga", 0.6667, 0.3333, 0.3656], ["Ga", 0.8333, 0.6667, 0.3656], ["Ga", 0.8333, 0.1667, 0.3656], ["N", 0.1667, 0.6667, 0.3523], ["N", 0.3333, 1.0, 0.3523], ["N", 0.1667, 0.1667, 0.3523], ["N", 0.3333, 0.5, 0.3523], ["N", 0.5, 0.8333, 0.3523], ["N", 0.5, 0.3333, 0.3523], ["N", 0.6667, 0.6667, 0.3523], ["N", 0.8333, 1.0, 0.3523], ["N", 0.6667, 0.1667, 0.3523], ["N", 0.8333, 0.5, 0.3523], ["N", 0.0, 0.8333, 0.3523], ["N", 1.0, 0.3333, 0.3523], ["H", 0.3333, 1.0, 0.3312], ["H", 0.1667, 0.1667, 0.3312], ["H", 0.3333, 0.5, 0.3312], ["H", 0.5, 0.8333, 0.3312], ["H", 0.6667, 0.6667, 0.3312], ["H", 0.6667, 0.1667, 0.3312], ["H", 0.8333, 0.5, 0.3312], ["H", 0.0, 0.8333, 0.3312], ["H", 1.0, 0.3333, 0.3312], ["Ga", 0.9989, 0.4986, 0.0026], ["Ga", 0.1622, 0.8283, 0.0023], ["Ga", 0.9932, 0.9957, 0.9977], ["Ga", 0.1678, 0.3359, 0.0029], ["Ga", 0.3328, 0.6663, 0.0021], ["Ga", 0.3299, 0.1582, 0.9978], ["Ga", 0.4939, 0.5005, 0.9979], ["Ga", 0.6667, 0.8305, 0.9997], ["Ga", 0.4945, 0.9943, 0.0002], ["Ga", 0.6675, 0.3321, 0.9991], ["Ga", 0.8247, 0.6586, 0.0009], ["Ga", 0.8369, 0.1717, 0.9995], ["N", 0.1633, 0.665, 0.0148], ["N", 0.3297, 0.9967, 0.0142], ["N", 0.1641, 0.1623, 0.0109], ["N", 0.3331, 0.4991, 0.015], ["N", 0.5039, 0.8347, 0.0135], ["N", 0.4961, 0.3298, 0.0103], ["N", 0.6611, 0.6628, 0.0136], ["N", 0.8323, 0.002, 0.0123], ["N", 0.6645, 0.1619, 0.0123], ["N", 0.8312, 0.4955, 0.0145], ["N", 0.9944, 0.8306, 0.0125], ["N", 0.9992, 0.3325, 0.0151], ["Ga", 0.1664, 0.6664, 0.0546], ["Ga", 0.3334, 0.0001, 0.0541], ["Ga", 0.1664, 0.1652, 0.0529], ["Ga", 0.3344, 0.5003, 0.0544], ["Ga", 0.5014, 0.8341, 0.0538], ["Ga", 0.4995, 0.3333, 0.0524], ["Ga", 0.6653, 0.6659, 0.0536], ["Ga", 0.8333, 0.0005, 0.0531], ["Ga", 0.6667, 0.166, 0.0531], ["Ga", 0.8328, 0.4992, 0.0542], ["Ga", 0.9988, 0.8332, 0.0534], ["Ga", 0.9995, 0.333, 0.0547], ["N", 0.0, 0.5, 0.067], ["N", 0.1667, 0.8333, 0.067], ["N", 0.0, 0.0, 0.067], ["N", 0.1667, 0.3333, 0.067], ["N", 0.3333, 0.6667, 0.067], ["N", 0.3333, 0.1667, 0.067], ["N", 0.5, 0.5, 0.067], ["N", 0.6667, 0.8333, 0.067], ["N", 0.5, 0.0, 0.067], ["N", 0.6667, 0.3333, 0.067], ["N", 0.8333, 0.6667, 0.067], ["N", 0.8333, 0.1667, 0.067], ["Ga", 0.0, 0.5, 0.1075], ["Ga", 0.1667, 0.8333, 0.1075], ["Ga", 0.0, 0.0, 0.1075], ["Ga", 0.1667, 0.3333, 0.1075], ["Ga", 0.3333, 0.6667, 0.1075], ["Ga", 0.3333, 0.1667, 0.1075], ["Ga", 0.5, 0.5, 0.1075], ["Ga", 0.6667, 0.8333, 0.1075], ["Ga", 0.5, 0.0, 0.1075], ["Ga", 0.6667, 0.3333, 0.1075], ["Ga", 0.8333, 0.6667, 0.1075], ["Ga", 0.8333, 0.1667, 0.1075], ["N", 0.1667, 0.6667, 0.1207], ["N", 0.3333, 1.0, 0.1207], ["N", 0.1667, 0.1667, 0.1207], ["N", 0.3333, 0.5, 0.1207], ["N", 0.5, 0.8333, 0.1207], ["N", 0.5, 0.3333, 0.1207], ["N", 0.6667, 0.6667, 0.1207], ["N", 0.8333, 1.0, 0.1207], ["N", 0.6667, 0.1667, 0.1207], ["N", 0.8333, 0.5, 0.1207], ["N", 0.0, 0.8333, 0.1207], ["N", 1.0, 0.3333, 0.1207], ["Ga", 0.1667, 0.6667, 0.1612], ["Ga", 0.3333, 1.0, 0.1612], ["Ga", 0.1667, 0.1667, 0.1612], ["Ga", 0.3333, 0.5, 0.1612], ["Ga", 0.5, 0.8333, 0.1612], ["Ga", 0.5, 0.3333, 0.1612], ["Ga", 0.6667, 0.6667, 0.1612], ["Ga", 0.8333, 1.0, 0.1612], ["Ga", 0.6667, 0.1667, 0.1612], ["Ga", 0.8333, 0.5, 0.1612], ["Ga", 0.0, 0.8333, 0.1612], ["Ga", 1.0, 0.3333, 0.1612], ["N", 0.0, 0.5, 0.1745], ["N", 0.1667, 0.8333, 0.1745], ["N", 0.0, 0.0, 0.1745], ["N", 0.1667, 0.3333, 0.1745], ["N", 0.3333, 0.6667, 0.1745], ["N", 0.3333, 0.1667, 0.1745], ["N", 0.5, 0.5, 0.1745], ["N", 0.6667, 0.8333, 0.1745], ["N", 0.5, 0.0, 0.1745], ["N", 0.6667, 0.3333, 0.1745], ["N", 0.8333, 0.6667, 0.1745], ["N", 0.8333, 0.1667, 0.1745], ["Ga", 0.0, 0.5, 0.215], ["Ga", 0.1667, 0.8333, 0.215], ["Ga", 0.0, 0.0, 0.215], ["Ga", 0.1667, 0.3333, 0.215], ["Ga", 0.3333, 0.6667, 0.215], ["Ga", 0.3333, 0.1667, 0.215], ["Ga", 0.5, 0.5, 0.215], ["Ga", 0.6667, 0.8333, 0.215], ["Ga", 0.5, 0.0, 0.215], ["Ga", 0.6667, 0.3333, 0.215], ["Ga", 0.8333, 0.6667, 0.215], ["Ga", 0.8333, 0.1667, 0.215], ["N", 0.1667, 0.6667, 0.2282], ["N", 0.3333, 1.0, 0.2282], ["N", 0.1667, 0.1667, 0.2282], ["N", 0.3333, 0.5, 0.2282], ["N", 0.5, 0.8333, 0.2282], ["N", 0.5, 0.3333, 0.2282], ["N", 0.6667, 0.6667, 0.2282], ["N", 0.8333, 1.0, 0.2282], ["N", 0.6667, 0.1667, 0.2282], ["N", 0.8333, 0.5, 0.2282], ["N", 0.0, 0.8333, 0.2282], ["N", 1.0, 0.3333, 0.2282], ["H", 0.3333, 1.0, 0.2493], ["H", 0.1667, 0.1667, 0.2493], ["H", 0.3333, 0.5, 0.2493], ["H", 0.5, 0.8333, 0.2493], ["H", 0.6667, 0.6667, 0.2493], ["H", 0.6667, 0.1667, 0.2493], ["H", 0.8333, 0.5, 0.2493], ["H", 0.0, 0.8333, 0.2493], ["H", 1.0, 0.3333, 0.2493], ["Sc", 0.9503, 0.6562, 0.9372], ["O", 0.0649, 0.1786, 0.7566], ["O", 0.3223, 0.2453, 0.7599], ["O", 0.4726, 0.6821, 0.8642], ["O", 0.0105, 0.4876, 0.9634], ["O", 0.4439, 0.8477, 0.7099], ["O", 0.7359, 0.5745, 0.7686], ["P", 0.1322, 0.7788, 0.6438], ["O", 0.4411, 0.9724, 0.9626], ["P", 0.1258, 0.8451, 0.7276], ["P", 0.425, 0.8685, 0.6389], ["O", 0.5356, 0.5946, 0.7453], ["O", 0.7276, 0.6992, 0.8345], ["O", 0.8674, 0.8855, 0.7414], ["O", 0.8314, 0.3049, 0.8328], ["O", 0.6485, 0.879, 0.8249], ["O", 0.0572, 0.0533, 0.8399], ["P", 0.6413, 0.5452, 0.7436], ["P", 0.2057, 0.2639, 0.7712], ["O", 0.3027, 0.9374, 0.9195], ["Sc", 0.3261, 0.567, 0.9387], ["O", 0.2958, 0.8649, 0.655], ["P", 0.6862, 0.3379, 0.9328], ["Sc", 0.6284, 0.5803, 0.9335], ["P", 0.1775, 0.1454, 0.6265], ["O", 0.692, 0.4058, 0.6209], ["O", 0.0717, 0.7438, 0.9014], ["Sc", 0.6444, 0.9336, 0.6951], ["O", 0.0697, 0.1487, 0.888], ["O", 0.1646, 0.3768, 0.9652], ["O", 0.0599, 0.1984, 0.6929], ["P", 0.3914, 0.8912, 0.795], ["O", 0.0634, 0.4854, 0.8583], ["O", 0.54, 0.8978, 0.6593], ["O", 0.5702, 0.3731, 0.9309], ["P", 0.931, 0.1759, 0.672], ["O", 0.5845, 0.5499, 0.8879], ["Sc", 0.7396, 0.1018, 0.8969], ["O", 0.0482, 0.009, 0.616], ["O", 0.0524, 0.7788, 0.7541], ["O", 0.369, 0.7253, 0.6243], ["O", 0.4962, 0.8985, 0.7691], ["O", 0.9989, 0.8278, 0.7072], ["O", 0.4724, 0.5207, 0.961], ["O", 0.155, 0.8032, 0.6129], ["O", 0.7253, 0.1087, 0.7807], ["O", 0.2539, 0.6822, 0.9144], ["Sc", 0.3954, 0.6193, 0.7724], ["Sc", 0.885, 0.6922, 0.855], ["P", 0.2271, 0.7884, 0.9008], ["O", 0.5812, 0.3977, 0.7326], ["O", 0.4785, 0.989, 0.6181], ["O", 0.333, 0.6859, 0.966], ["Sc", 0.1641, 0.5019, 0.6513], ["O", 0.167, 0.8315, 0.9624], ["P", 0.302, 0.7136, 0.7122], ["O", 0.0635, 0.3837, 0.9223], ["O", 0.0779, 0.6267, 0.6506], ["O", 0.7161, 0.6029, 0.6577], ["O", 0.6969, 0.8237, 0.9618], ["O", 0.4921, 0.991, 0.8174], ["O", 0.2399, 0.9938, 0.7266], ["O", 0.803, 0.1326, 0.69], ["O", 0.83, 0.7759, 0.926], ["P", 0.8252, 0.896, 0.9417], ["O", 0.8283, 0.666, 0.6144], ["O", 0.1314, 0.3089, 0.8398], ["Sc", 0.8662, 0.0353, 0.7681], ["O", 0.2492, 0.4157, 0.7754], ["O", 0.1856, 0.1931, 0.801], ["O", 0.2956, 0.836, 0.8727], ["O", 0.9608, 0.9761, 0.9594], ["P", 0.68, 0.7684, 0.8137], ["O", 0.8217, 0.4712, 0.9223], ["Sc", 0.4564, 0.8445, 0.8502], ["O", 0.1625, 0.2709, 0.6186], ["Sc", 0.9127, 0.7356, 0.7855], ["O", 0.3025, 0.094, 0.9598], ["O", 0.8021, 0.99, 0.922], ["O", 0.2917, 0.6432, 0.7396], ["O", 0.2645, 0.3952, 0.6678], ["O", 0.3475, 0.7414, 0.8046], ["O", 0.8412, 0.4942, 0.8631], ["P", 0.0264, 0.3615, 0.9525], ["O", 0.9838, 0.3181, 0.6586], ["O", 0.9062, 0.0585, 0.6527], ["O", 0.7898, 0.8483, 0.6913], ["O", 0.5519, 0.66, 0.7982], ["O", 0.8015, 0.6147, 0.9645], ["O", 0.848, 0.046, 0.8622], ["Sc", 0.1147, 0.359, 0.8812], ["O", 0.2914, 0.9285, 0.7837], ["P", 0.6923, 0.5434, 0.6291], ["Sc", 0.4151, 0.1964, 0.7323], ["O", 0.1469, 0.498, 0.607], ["O", 0.1891, 0.1405, 0.6586], ["O", 0.902, 0.2219, 0.9618], ["O", 0.5547, 0.5268, 0.6167], ["O", 0.807, 0.8516, 0.7926], ["O", 0.5571, 0.1258, 0.7446], ["O", 0.9412, 0.8816, 0.8756], ["O", 0.3216, 0.4714, 0.8933], ["P", 0.2155, 0.258, 0.6817], ["O", 0.5105, 0.6766, 0.9165], ["O", 0.7046, 0.309, 0.9635], ["O", 0.6617, 0.2084, 0.9169], ["O", 0.9751, 0.7197, 0.8201], ["O", 0.0474, 0.8386, 0.6551], ["O", 0.7311, 0.8463, 0.618], ["P", 0.6163, 0.0425, 0.7573], ["O", 0.3119, 0.1556, 0.6157], ["O", 0.8812, 0.2909, 0.8817], ["O", 0.2664, 0.6219, 0.687], ["O", 0.6973, 0.998, 0.7373], ["O", 0.9372, 0.136, 0.8074], ["O", 0.7541, 0.6431, 0.7192], ["P", 0.0747, 0.1807, 0.8228], ["Sc", 0.8547, 0.8419, 0.6447], ["P", 0.9732, 0.0275, 0.8695], ["O", 0.3095, 0.2476, 0.7024], ["P", 0.3067, 0.9616, 0.9514], ["O", 0.1766, 0.753, 0.7124], ["Sc", 0.7296, 0.0947, 0.8299], ["P", 0.903, 0.3999, 0.8582], ["O", 0.6091, 0.0229, 0.8656], ["P", 0.8498, 0.8038, 0.7155], ["P", 0.4752, 0.5945, 0.8883]]}, "structure_after_r2scan": {"lattice_angstrom": [[9.567, 5.524, 0.0], [-9.567, 5.524, 0.0], [0.0, 0.0, 48.331]], "sites_fractional": [["Ga", 0.0194, 0.5046, 0.5812], ["Ga", 0.1674, 0.8349, 0.5768], ["Ga", 0.0057, 0.0047, 0.5778], ["Ga", 0.166, 0.3444, 0.5836], ["Ga", 0.3243, 0.6617, 0.5853], ["Ga", 0.335, 0.1693, 0.5778], ["Ga", 0.507, 0.5039, 0.5799], ["Ga", 0.6712, 0.8295, 0.5832], ["Ga", 0.4967, 0.995, 0.5804], ["Ga", 0.6736, 0.345, 0.5832], ["Ga", 0.8389, 0.6697, 0.5773], ["Ga", 0.8323, 0.165, 0.5743], ["N", 0.174, 0.6719, 0.5655], ["N", 0.336, 0.0024, 0.5663], ["N", 0.1698, 0.1742, 0.5659], ["N", 0.3383, 0.5033, 0.5693], ["N", 0.5024, 0.8301, 0.5692], ["N", 0.506, 0.3351, 0.5674], ["N", 0.6706, 0.6682, 0.5656], ["N", 0.8347, 0.9998, 0.5671], ["N", 0.6652, 0.1701, 0.5699], ["N", 0.8455, 0.501, 0.5682], ["N", 0.0018, 0.8374, 0.5654], ["N", 0.9978, 0.3291, 0.5663], ["Ga", 0.1685, 0.6667, 0.5263], ["Ga", 0.3337, 0.0003, 0.5262], ["Ga", 0.1672, 0.1686, 0.5265], ["Ga", 0.3337, 0.501, 0.5282], ["Ga", 0.4997, 0.8309, 0.5284], ["Ga", 0.5012, 0.3343, 0.527], ["Ga", 0.6665, 0.6673, 0.5263], ["Ga", 0.8328, 0.9978, 0.5263], ["Ga", 0.6646, 0.1675, 0.527], ["Ga", 0.8356, 0.4996, 0.5274], ["Ga", 0.0, 0.8337, 0.5257], ["Ga", 0.0019, 0.3343, 0.5261], ["N", 0.0, 0.5, 0.5136], ["N", 0.1667, 0.8333, 0.5136], ["N", 0.0, 0.0, 0.5136], ["N", 0.1667, 0.3333, 0.5136], ["N", 0.3333, 0.6667, 0.5136], ["N", 0.3333, 0.1667, 0.5136], ["N", 0.5, 0.5, 0.5136], ["N", 0.6667, 0.8333, 0.5136], ["N", 0.5, 0.0, 0.5136], ["N", 0.6667, 0.3333, 0.5136], ["N", 0.8333, 0.6667, 0.5136], ["N", 0.8333, 0.1667, 0.5136], ["Ga", 0.0, 0.5, 0.4731], ["Ga", 0.1667, 0.8333, 0.4731], ["Ga", 0.0, 0.0, 0.4731], ["Ga", 0.1667, 0.3333, 0.4731], ["Ga", 0.3333, 0.6667, 0.4731], ["Ga", 0.3333, 0.1667, 0.4731], ["Ga", 0.5, 0.5, 0.4731], ["Ga", 0.6667, 0.8333, 0.4731], ["Ga", 0.5, 0.0, 0.4731], ["Ga", 0.6667, 0.3333, 0.4731], ["Ga", 0.8333, 0.6667, 0.4731], ["Ga", 0.8333, 0.1667, 0.4731], ["N", 0.1667, 0.6667, 0.4598], ["N", 0.3333, 1.0, 0.4598], ["N", 0.1667, 0.1667, 0.4598], ["N", 0.3333, 0.5, 0.4598], ["N", 0.5, 0.8333, 0.4598], ["N", 0.5, 0.3333, 0.4598], ["N", 0.6667, 0.6667, 0.4598], ["N", 0.8333, 1.0, 0.4598], ["N", 0.6667, 0.1667, 0.4598], ["N", 0.8333, 0.5, 0.4598], ["N", 0.0, 0.8333, 0.4598], ["N", 1.0, 0.3333, 0.4598], ["Ga", 0.1667, 0.6667, 0.4193], ["Ga", 0.3333, 1.0, 0.4193], ["Ga", 0.1667, 0.1667, 0.4193], ["Ga", 0.3333, 0.5, 0.4193], ["Ga", 0.5, 0.8333, 0.4193], ["Ga", 0.5, 0.3333, 0.4193], ["Ga", 0.6667, 0.6667, 0.4193], ["Ga", 0.8333, 1.0, 0.4193], ["Ga", 0.6667, 0.1667, 0.4193], ["Ga", 0.8333, 0.5, 0.4193], ["Ga", 0.0, 0.8333, 0.4193], ["Ga", 1.0, 0.3333, 0.4193], ["N", 0.0, 0.5, 0.4061], ["N", 0.1667, 0.8333, 0.4061], ["N", 0.0, 0.0, 0.4061], ["N", 0.1667, 0.3333, 0.4061], ["N", 0.3333, 0.6667, 0.4061], ["N", 0.3333, 0.1667, 0.4061], ["N", 0.5, 0.5, 0.4061], ["N", 0.6667, 0.8333, 0.4061], ["N", 0.5, 0.0, 0.4061], ["N", 0.6667, 0.3333, 0.4061], ["N", 0.8333, 0.6667, 0.4061], ["N", 0.8333, 0.1667, 0.4061], ["Ga", 0.0, 0.5, 0.3656], ["Ga", 0.1667, 0.8333, 0.3656], ["Ga", 0.0, 0.0, 0.3656], ["Ga", 0.1667, 0.3333, 0.3656], ["Ga", 0.3333, 0.6667, 0.3656], ["Ga", 0.3333, 0.1667, 0.3656], ["Ga", 0.5, 0.5, 0.3656], ["Ga", 0.6667, 0.8333, 0.3656], ["Ga", 0.5, 0.0, 0.3656], ["Ga", 0.6667, 0.3333, 0.3656], ["Ga", 0.8333, 0.6667, 0.3656], ["Ga", 0.8333, 0.1667, 0.3656], ["N", 0.1667, 0.6667, 0.3523], ["N", 0.3333, 1.0, 0.3523], ["N", 0.1667, 0.1667, 0.3523], ["N", 0.3333, 0.5, 0.3523], ["N", 0.5, 0.8333, 0.3523], ["N", 0.5, 0.3333, 0.3523], ["N", 0.6667, 0.6667, 0.3523], ["N", 0.8333, 1.0, 0.3523], ["N", 0.6667, 0.1667, 0.3523], ["N", 0.8333, 0.5, 0.3523], ["N", 0.0, 0.8333, 0.3523], ["N", 1.0, 0.3333, 0.3523], ["H", 0.3333, 1.0, 0.3312], ["H", 0.1667, 0.1667, 0.3312], ["H", 0.3333, 0.5, 0.3312], ["H", 0.5, 0.8333, 0.3312], ["H", 0.6667, 0.6667, 0.3312], ["H", 0.6667, 0.1667, 0.3312], ["H", 0.8333, 0.5, 0.3312], ["H", 0.0, 0.8333, 0.3312], ["H", 1.0, 0.3333, 0.3312], ["Ga", 0.9975, 0.4972, 0.0037], ["Ga", 0.1617, 0.8297, 0.0026], ["Ga", 0.9883, 0.994, 0.9972], ["Ga", 0.1668, 0.3343, 0.0031], ["Ga", 0.3306, 0.6664, 0.0022], ["Ga", 0.3287, 0.1582, 0.9981], ["Ga", 0.4935, 0.5025, 0.9967], ["Ga", 0.6645, 0.8335, 0.001], ["Ga", 0.494, 0.9944, 0.0003], ["Ga", 0.665, 0.3313, 0.9998], ["Ga", 0.8324, 0.6619, 0.999], ["Ga", 0.8338, 0.169, 0.0008], ["N", 0.1614, 0.6651, 0.0151], ["N", 0.3302, 0.9979, 0.0145], ["N", 0.1618, 0.1606, 0.0109], ["N", 0.3327, 0.4992, 0.0146], ["N", 0.4995, 0.8337, 0.0142], ["N", 0.4943, 0.3314, 0.0104], ["N", 0.6648, 0.6639, 0.0121], ["N", 0.832, 0.0023, 0.0136], ["N", 0.6629, 0.1618, 0.0128], ["N", 0.8294, 0.4952, 0.0144], ["N", 0.9956, 0.8337, 0.0128], ["N", 0.9988, 0.3316, 0.0156], ["Ga", 0.1663, 0.6667, 0.0547], ["Ga", 0.3335, 0.0003, 0.0541], ["Ga", 0.1657, 0.1644, 0.0527], ["Ga", 0.3345, 0.5004, 0.0541], ["Ga", 0.5006, 0.8341, 0.054], ["Ga", 0.4988, 0.3336, 0.0522], ["Ga", 0.6662, 0.6656, 0.0527], ["Ga", 0.8337, 0.0005, 0.0536], ["Ga", 0.6662, 0.1657, 0.0533], ["Ga", 0.8324, 0.4998, 0.0541], ["Ga", 0.9985, 0.8335, 0.0532], ["Ga", 0.9996, 0.3329, 0.055], ["N", 0.0, 0.5, 0.067], ["N", 0.1667, 0.8333, 0.067], ["N", 0.0, 0.0, 0.067], ["N", 0.1667, 0.3333, 0.067], ["N", 0.3333, 0.6667, 0.067], ["N", 0.3333, 0.1667, 0.067], ["N", 0.5, 0.5, 0.067], ["N", 0.6667, 0.8333, 0.067], ["N", 0.5, 0.0, 0.067], ["N", 0.6667, 0.3333, 0.067], ["N", 0.8333, 0.6667, 0.067], ["N", 0.8333, 0.1667, 0.067], ["Ga", 0.0, 0.5, 0.1075], ["Ga", 0.1667, 0.8333, 0.1075], ["Ga", 0.0, 0.0, 0.1075], ["Ga", 0.1667, 0.3333, 0.1075], ["Ga", 0.3333, 0.6667, 0.1075], ["Ga", 0.3333, 0.1667, 0.1075], ["Ga", 0.5, 0.5, 0.1075], ["Ga", 0.6667, 0.8333, 0.1075], ["Ga", 0.5, 0.0, 0.1075], ["Ga", 0.6667, 0.3333, 0.1075], ["Ga", 0.8333, 0.6667, 0.1075], ["Ga", 0.8333, 0.1667, 0.1075], ["N", 0.1667, 0.6667, 0.1207], ["N", 0.3333, 1.0, 0.1207], ["N", 0.1667, 0.1667, 0.1207], ["N", 0.3333, 0.5, 0.1207], ["N", 0.5, 0.8333, 0.1207], ["N", 0.5, 0.3333, 0.1207], ["N", 0.6667, 0.6667, 0.1207], ["N", 0.8333, 1.0, 0.1207], ["N", 0.6667, 0.1667, 0.1207], ["N", 0.8333, 0.5, 0.1207], ["N", 0.0, 0.8333, 0.1207], ["N", 1.0, 0.3333, 0.1207], ["Ga", 0.1667, 0.6667, 0.1612], ["Ga", 0.3333, 1.0, 0.1612], ["Ga", 0.1667, 0.1667, 0.1612], ["Ga", 0.3333, 0.5, 0.1612], ["Ga", 0.5, 0.8333, 0.1612], ["Ga", 0.5, 0.3333, 0.1612], ["Ga", 0.6667, 0.6667, 0.1612], ["Ga", 0.8333, 1.0, 0.1612], ["Ga", 0.6667, 0.1667, 0.1612], ["Ga", 0.8333, 0.5, 0.1612], ["Ga", 0.0, 0.8333, 0.1612], ["Ga", 1.0, 0.3333, 0.1612], ["N", 0.0, 0.5, 0.1745], ["N", 0.1667, 0.8333, 0.1745], ["N", 0.0, 0.0, 0.1745], ["N", 0.1667, 0.3333, 0.1745], ["N", 0.3333, 0.6667, 0.1745], ["N", 0.3333, 0.1667, 0.1745], ["N", 0.5, 0.5, 0.1745], ["N", 0.6667, 0.8333, 0.1745], ["N", 0.5, 0.0, 0.1745], ["N", 0.6667, 0.3333, 0.1745], ["N", 0.8333, 0.6667, 0.1745], ["N", 0.8333, 0.1667, 0.1745], ["Ga", 0.0, 0.5, 0.215], ["Ga", 0.1667, 0.8333, 0.215], ["Ga", 0.0, 0.0, 0.215], ["Ga", 0.1667, 0.3333, 0.215], ["Ga", 0.3333, 0.6667, 0.215], ["Ga", 0.3333, 0.1667, 0.215], ["Ga", 0.5, 0.5, 0.215], ["Ga", 0.6667, 0.8333, 0.215], ["Ga", 0.5, 0.0, 0.215], ["Ga", 0.6667, 0.3333, 0.215], ["Ga", 0.8333, 0.6667, 0.215], ["Ga", 0.8333, 0.1667, 0.215], ["N", 0.1667, 0.6667, 0.2282], ["N", 0.3333, 1.0, 0.2282], ["N", 0.1667, 0.1667, 0.2282], ["N", 0.3333, 0.5, 0.2282], ["N", 0.5, 0.8333, 0.2282], ["N", 0.5, 0.3333, 0.2282], ["N", 0.6667, 0.6667, 0.2282], ["N", 0.8333, 1.0, 0.2282], ["N", 0.6667, 0.1667, 0.2282], ["N", 0.8333, 0.5, 0.2282], ["N", 0.0, 0.8333, 0.2282], ["N", 1.0, 0.3333, 0.2282], ["H", 0.3333, 1.0, 0.2493], ["H", 0.1667, 0.1667, 0.2493], ["H", 0.3333, 0.5, 0.2493], ["H", 0.5, 0.8333, 0.2493], ["H", 0.6667, 0.6667, 0.2493], ["H", 0.6667, 0.1667, 0.2493], ["H", 0.8333, 0.5, 0.2493], ["H", 0.0, 0.8333, 0.2493], ["H", 1.0, 0.3333, 0.2493], ["Sc", 0.9794, 0.6225, 0.9379], ["O", 0.0362, 0.1715, 0.7573], ["O", 0.292, 0.2355, 0.7605], ["O", 0.4418, 0.6772, 0.8623], ["O", 0.0111, 0.479, 0.9648], ["O", 0.4228, 0.8377, 0.7099], ["O", 0.7045, 0.568, 0.7706], ["P", 0.1212, 0.7696, 0.644], ["O", 0.4428, 0.9741, 0.9627], ["P", 0.1004, 0.8321, 0.7276], ["P", 0.4172, 0.8643, 0.6387], ["O", 0.5063, 0.5857, 0.7463], ["O", 0.6976, 0.7019, 0.8365], ["O", 0.8466, 0.8733, 0.7426], ["O", 0.8063, 0.3067, 0.8333], ["O", 0.6209, 0.8795, 0.8241], ["O", 0.0268, 0.0459, 0.8406], ["P", 0.6113, 0.5351, 0.7453], ["P", 0.177, 0.2563, 0.7718], ["O", 0.2987, 0.937, 0.92], ["Sc", 0.3099, 0.5586, 0.9389], ["O", 0.2857, 0.8567, 0.6544], ["P", 0.6822, 0.3333, 0.9327], ["Sc", 0.6092, 0.58, 0.9285], ["P", 0.1729, 0.1415, 0.6268], ["O", 0.689, 0.4014, 0.6209], ["O", 0.0542, 0.7579, 0.9031], ["Sc", 0.6256, 0.9227, 0.6962], ["O", 0.0425, 0.1449, 0.8882], ["O", 0.1573, 0.3629, 0.965], ["O", 0.0507, 0.1891, 0.6937], ["P", 0.366, 0.8926, 0.7944], ["O", 0.0371, 0.4859, 0.8593], ["O", 0.5301, 0.893, 0.6594], ["O", 0.5806, 0.3862, 0.9285], ["P", 0.9205, 0.1641, 0.6731], ["O", 0.552, 0.5449, 0.8859], ["Sc", 0.7142, 0.0946, 0.8961], ["O", 0.0441, 0.0054, 0.6161], ["O", 0.029, 0.7619, 0.754], ["O", 0.3655, 0.7234, 0.6237], ["O", 0.4709, 0.8922, 0.7693], ["O", 0.9704, 0.8098, 0.7075], ["O", 0.4686, 0.5235, 0.9598], ["O", 0.1379, 0.7887, 0.6128], ["O", 0.7006, 0.1033, 0.7805], ["O", 0.2024, 0.669, 0.9187], ["Sc", 0.3683, 0.6124, 0.7732], ["Sc", 0.8541, 0.6897, 0.8556], ["P", 0.2051, 0.7885, 0.9024], ["O", 0.5523, 0.3868, 0.7352], ["O", 0.4708, 0.9865, 0.6182], ["O", 0.3209, 0.6785, 0.9662], ["Sc", 0.1494, 0.4903, 0.6525], ["O", 0.1721, 0.8345, 0.9636], ["P", 0.2799, 0.7053, 0.7125], ["O", 0.0482, 0.3725, 0.923], ["O", 0.0654, 0.6179, 0.651], ["O", 0.7098, 0.5925, 0.6583], ["O", 0.6747, 0.8586, 0.9637], ["O", 0.4663, 0.9943, 0.8165], ["O", 0.2099, 0.9827, 0.727], ["O", 0.7925, 0.1188, 0.6912], ["O", 0.7764, 0.7738, 0.9279], ["P", 0.7983, 0.9045, 0.9429], ["O", 0.8236, 0.6624, 0.6151], ["O", 0.0999, 0.3021, 0.8399], ["Sc", 0.8399, 0.0267, 0.7688], ["O", 0.2219, 0.4083, 0.7761], ["O", 0.1552, 0.1846, 0.8016], ["O", 0.2761, 0.8219, 0.8748], ["O", 0.938, 0.9715, 0.9598], ["P", 0.6521, 0.7664, 0.8144], ["O", 0.828, 0.4475, 0.9228], ["Sc", 0.4308, 0.8434, 0.8485], ["O", 0.1577, 0.2669, 0.6189], ["Sc", 0.8869, 0.7295, 0.7852], ["O", 0.3043, 0.0966, 0.9601], ["O", 0.7915, 0.006, 0.9226], ["O", 0.2668, 0.6385, 0.7404], ["O", 0.2534, 0.3878, 0.6685], ["O", 0.3182, 0.7441, 0.8053], ["O", 0.8143, 0.4923, 0.8647], ["P", 0.0183, 0.3486, 0.9533], ["O", 0.9705, 0.3054, 0.6595], ["O", 0.8999, 0.048, 0.6539], ["O", 0.7653, 0.8354, 0.6925], ["O", 0.5229, 0.6562, 0.7994], ["O", 0.8528, 0.6377, 0.963], ["O", 0.8184, 0.0382, 0.8628], ["Sc", 0.0852, 0.3528, 0.8808], ["O", 0.2705, 0.9331, 0.782], ["P", 0.688, 0.5379, 0.6294], ["Sc", 0.3885, 0.1832, 0.7343], ["O", 0.1399, 0.4922, 0.6079], ["O", 0.1824, 0.1353, 0.6588], ["O", 0.8919, 0.2151, 0.9633], ["O", 0.5504, 0.5214, 0.617], ["O", 0.7793, 0.8448, 0.7933], ["O", 0.535, 0.1163, 0.7435], ["O", 0.9131, 0.8769, 0.8771], ["O", 0.2926, 0.4699, 0.8926], ["P", 0.2056, 0.2504, 0.6822], ["O", 0.4816, 0.6758, 0.9145], ["O", 0.6895, 0.3063, 0.9639], ["O", 0.6376, 0.1946, 0.9183], ["O", 0.9433, 0.7179, 0.8206], ["O", 0.0406, 0.8334, 0.6556], ["O", 0.7247, 0.8415, 0.6185], ["P", 0.5921, 0.0336, 0.7571], ["O", 0.3082, 0.1529, 0.616], ["O", 0.8566, 0.287, 0.8817], ["O", 0.246, 0.6097, 0.6879], ["O", 0.6727, 0.9851, 0.7379], ["O", 0.9069, 0.1284, 0.8079], ["O", 0.7253, 0.6303, 0.7208], ["P", 0.0441, 0.1725, 0.8232], ["Sc", 0.8465, 0.8357, 0.6458], ["P", 0.9447, 0.022, 0.8703], ["O", 0.2993, 0.2401, 0.7028], ["P", 0.3076, 0.9633, 0.952], ["O", 0.1563, 0.7462, 0.7115], ["Sc", 0.702, 0.0956, 0.8294], ["P", 0.8768, 0.399, 0.8589], ["O", 0.5817, 0.0219, 0.8644], ["P", 0.8244, 0.7899, 0.7167], ["P", 0.444, 0.5918, 0.8865]]}, "definitions": "The barrier for holes is the channel's valence edge less the insulator's, and that for electrons is the insulator's conduction edge less the channel's. By our own rule, the glass's valence edge passes over one filled level for every 20 anions, which in oxides usually puts it 0.2 to 0.7 eV under the highest, and with nitrogen can put it further. Its conduction edge passes over up to as many empty levels that are spread over fewer than ten atoms.", "run_times": ["r²SCAN and HSE06 on the channel's crystal (4 atoms): 11 s on 16 vCPUs (Intel Xeon).", "melt, quench and vibrations of the glass with PET-MAD, 6 runs (112 atoms): 1,567 to 2,233 s each on 4 vCPUs (AMD EPYC, Intel Xeon).", "r²SCAN relaxation of the glass in the DFT code, 6 runs (112 atoms): 344 to 1,344 s each on 16 vCPUs (Intel Xeon).", "levels of the glass in the DFT code, once with HSE06 and twice with dielectric-dependent PBE0, 6 runs (112 atoms): 433 to 582 s each on 16 vCPUs (Intel Xeon).", "melt and quench of the insulator on the channel with PET-MAD, 10 runs (295 atoms): 1,444 to 1,833 s each on 16 vCPUs (AMD EPYC).", "r²SCAN relaxation of the stack in the DFT code, 10 runs (385 atoms): 438 to 1,100 s each on 16 vCPUs (Intel Xeon)."]}